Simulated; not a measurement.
{"property": "capture of carriers at a defect's level", "host": "4H-SiC", "formula": "SiC", "space_group": "P6_3mc", "defect": "O on a site of C next to Sc on a site of Si", "symbol": "O_C–Sc_Si", "level": "(+1/0)", "lies_on": "the hexagonal site of C and the quasi-cubic site of Si", "series": ["Capture at the levels of O_C–Sc_Si in 4H-SiC", "Capture at the (+1/0) level of O_C in 4H-SiC, alone and with a neighbouring defect", "Capture at the (+1/0) level of Sc_Si in 4H-SiC, alone and with a neighbouring defect"], "method": "Every value is calculated by DFT, and not measured, in our plane-wave PAW DFT code. Each is under its method's name: the screened hybrid HSE06; DD-r²SCAN, which is r²SCAN with a share of 1/ε∞ = 0.151 of unscreened exact exchange; the middle-range hybrid HISS; or plain r²SCAN, whose gap is too narrow. The cell has 160 sites, on r²SCAN's lattice, with a shifted 2×2×2 k-mesh and smooth cutoffs centred on 510 eV (HSE06 and HISS) and 540 eV (DD-r²SCAN and r²SCAN). Each charge's start came from a search of many sites, shapes and spins in r²SCAN and HSE06, on an earlier build. HSE06 relaxed those starts. To find two states that a downhill path joins, one charge's structure is then given the other charge and relaxed. Each method relaxed both states at those spins, and followed each along the line through the minima, with closed shells kept unpolarised. Lower electronic states were searched for at both minima's structures, and not at the other points. The points take a looser SCF tolerance than the default, which moved a test's energy by under 0.2 meV. Where the carrier leaves its orbital on the defect, the difference of the two curves is extended as a straight line. Levels have Kumagai and Oba's correction (Phys. Rev. B 89, 195205), and count from that method's own band edges. The ions beyond the cell are added, as a second vibration that a point charge displaces, to the relaxation energies, Huang–Rhys factors, light, barriers and cross-sections. Cross-sections follow Alkauskas, Yan and Van de Walle (Phys. Rev. B 90, 075202), on each method's anharmonic curves. All take HSE06's electron–phonon coupling with the bands within 26 meV of the edge, uncorrected for the cell's charge, and a point charge's Sommerfeld factor at HSE06's harmonic mean mass. That analysis is by our own code. There is no spin–orbit coupling, dispersion term, vibrational entropy or narrowing of the gap by vibrations.", "lab_check": {"result": "This kind missed most of the marks that were set before it was compared with measurements. Only its levels passed. The figures are HSE06's, mostly for Si, Ge and GaN, and no gate oxide or silicon nitride was checked.", "levels": "Passed in HSE06 and DD-r²SCAN, and missed in the other two. 55 of 57 were found, and missed by 0.13 eV on average (10% of the gap), and by up to 0.67. DD-r²SCAN's missed by 0.13, HISS's by 0.18 and r²SCAN's by 0.28. Differences within a host missed by 0.14 eV, which is 90% of their mean size, though those over 0.2 eV had the right sign in 93% of pairs. The only three in oxides (Ga₂O₃ and ZnO) were all about 0.4 eV too shallow (34 to 71% of their depth). HSE06's gaps of GaN and AlN are 8% too narrow, and the other hybrids' 5 to 16% too wide. Oxides' gaps may be further off.", "relaxation_energies": "Missed. 20 were too large by 0.17 eV on average (53% of the measured mean), as an offset and not a factor, and the other hybrids' were larger still. In GaN about 0.07 eV of that comes from how the measured ones are defined. Changes within a host were good to 28%, and those over 0.1 eV had the right sign in 96% of pairs. Ten phonon energies were 37% too low, largely as they leave out the ions beyond the cell.", "light": "Missed. All 16 energies were too low, by 0.45 eV on average (17%; DD-r²SCAN's missed by 12% and HISS's by 11%) and by up to 1.3 in ZnO, though changes over 0.2 eV within a host all had the right sign. Ten widths in GaN were within 11% on average, but their order was unreliable.", "cross_sections": "Missed badly. 30 of 44 got a value. The 16 that release under three times their relaxation energy were off by a median factor of 10, and by up to 10⁵. The other 14 were off by a median factor of about 6,000, and by up to 10¹⁰ or more, nearly all too low, as were all 7 at attractive centres.", "barriers": "Missed. The cross-sections' own had a value for only 11, which missed by 0.02 eV on average, or as much as their size. Of the 16 classical barriers on the curves, 8 were under 0.1 eV, and the rest were 0.12 to 2.3 eV. So a high barrier or a small cross-section here doesn't show that the real capture is slow."}, "known_error": "A random sample, of 69 levels of 25 defects, was repeated in HSE06 in a cell about twice as large, at one k-point. In gaps over 2 eV the levels moved by 0.3% of the gap on average, the relaxation energies by 1.5% of their mean and the barriers by 5% of theirs. In narrower gaps those were 1.3%, 7% and 27%, the last mostly in a few cases. Cross-sections typically moved under twofold, but at worst by over 10⁵ (in Ge). By the later, fuller set of those repeats, about one in nine distances between the minima, and one in seven Huang–Rhys factors, moved by 10% or more. Searching 26 crossings in all coordinates changed their barriers by about 20% of their mean, and lowered 5 by over 0.1 eV. In a small cell, VASP's HSE06 repeated 172 sums of the two relaxation energies to 0.3% of their mean in the wider gaps, and to 0.5% in the narrower. In one more it ended in another electronic state, and was 55% higher. A barrier that rests on an extended curve is rough. Searching 61 defects again, with three times the random moves, found a lower state at 7 of their 183 stable charges (4%).", "definitions": "Q is the mass-weighted distance along the straight line from the higher charge's minimum (x = 0) to the lower's (x = 1). A charge's relaxation energy is its energy at the other's structure above its own minimum. Its phonon energy is from the cell's curvature along Q about that minimum, and its Huang–Rhys factor counts the phonons in its relaxation. A barrier on the curves is the least classical energy at which the two states meet, with the carrier at its band's edge. Tunnelling or a crossing off the line can make a real activation energy far lower, and a repulsive centre's field adds to it. Marcus's is (released − λ)²/4λ, for the mean relaxation energy λ, where the two are within twofold. A capture is inverted if it releases more than the final charge's relaxation energy. Light's energies are vertical ones, between the level and that band's edge. They're given where they lie in the gap and both charges keep the carrier on the defect, and don't show that it glows. A width is at half height, for a Gaussian. It takes one vibration along the line for all those in the cell, and so is narrower than they would give wherever soft and stiff ones both take part. A cross-section is for direct capture by many phonons alone, into one final structure, and is the coefficient over √(3kT/m), with the density-of-states mass. It leaves out capture through excited or hydrogen-like states, other vibrations, Auger capture and light, so a real one can be far larger. The carrier is taken to be in its band, though many oxides trap holes by themselves. A host's atom between the sites, with an empty site beside it, has sometimes just swung aside by about 1 Å, with its bonds whole. A small v is a vacancy.", "notes_with_values_in_HSE06_unless_they_name_another_method": ["Some of these results are doubtful; see the notes after them."], "band_gap_eV": {"HSE06": 3.14, "DD-r²SCAN": 3.5, "HISS": 3.68, "r²SCAN": 2.61}, "level_above_valence_band_eV": {"HSE06": 2.5, "DD-r²SCAN": 2.57, "HISS": 2.78, "r²SCAN": 2.07}, "distance_between_the_minima_u½Å": {"HSE06": 2.73, "DD-r²SCAN": 2.8, "HISS": 2.86, "r²SCAN": 2.7}, "longest_move_of_an_atom_Å": {"HSE06": 0.5, "DD-r²SCAN": 0.51, "HISS": 0.52, "r²SCAN": 0.49}, "part_of_each_relaxation_energy_from_ions_beyond_the_cell_eV": 0.09, "states": [{"charge": 1, "net_spin_μB": 0, "structure_in_HSE06": "One O lies 0.33 Å from a 4-fold site of C, with 3 Si at 1.92 to 1.93 Å and 1 Sc at 2.11 Å. One Sc lies on a 4-fold site of Si, with 4 C at 2.09 to 2.93 Å and 1 O at 2.11 Å. Those two atoms are 2.11 Å apart.", "relaxation_energy_eV": {"HSE06": 1.1, "DD-r²SCAN": 1.16, "HISS": 1.24, "r²SCAN": 1.05}, "phonon_energy_meV": {"HSE06": 44, "DD-r²SCAN": 44, "HISS": 45, "r²SCAN": 44}, "Huang_Rhys_factor": {"HSE06": 24.0, "DD-r²SCAN": 25.0, "HISS": 26.0, "r²SCAN": 23.0}}, {"charge": 0, "net_spin_μB": 1, "structure_in_HSE06": "One O lies 0.57 Å from a 4-fold site of C, with 2 Si at 1.73 Å and 1 Sc at 2.05 Å. One Sc lies on a 4-fold site of Si, with 1 O at 2.05 Å and 3 C at 2.10 to 2.15 Å. Those two atoms are 2.05 Å apart.", "relaxation_is_a_rough_one_from_an_extended_curve_in": "HSE06, DD-r²SCAN, HISS and r²SCAN", "relaxation_energy_eV": {"HSE06": 0.87, "DD-r²SCAN": 1.07, "HISS": 1.19, "r²SCAN": 0.83}, "phonon_energy_meV": {"HSE06": 38, "DD-r²SCAN": 40, "HISS": 41, "r²SCAN": 38}, "Huang_Rhys_factor": {"HSE06": 21.0, "DD-r²SCAN": 25.0, "HISS": 27.0, "r²SCAN": 20.0}}], "electron_capture": {"reaction": "O_C–Sc_Si(+1) + e⁻ → O_C–Sc_Si(0)", "centre": "attractive", "energy_released_eV": {"HSE06": 0.64, "DD-r²SCAN": 0.93, "HISS": 0.9, "r²SCAN": 0.53}, "barrier_rests_on_an_extended_curve_in": "HSE06, DD-r²SCAN, HISS and r²SCAN", "barrier_on_the_curves_eV": {"HSE06": 0.03, "DD-r²SCAN": 0.01, "HISS": 0.03, "r²SCAN": 0.04}, "Marcus's_barrier_eV": {"HSE06": 0.03, "DD-r²SCAN": 0.01, "HISS": 0.02, "r²SCAN": 0.04}, "absorbed_light_that_frees_the_carrier_eV": {"HSE06": 1.74, "DD-r²SCAN": 2.09, "HISS": 2.14, "r²SCAN": 1.58}, "doubts_on_the_cross_section": "A value over 1.2e-13 cm² passes what s-wave scattering allows at 300 K, so it only shows that the capture is very fast.", "direct_multiphonon_cross_section_at_300_K_cm²": {"HSE06": 1.1e-13, "DD-r²SCAN": 1.9e-13, "HISS": 8.9e-14, "r²SCAN": 5.8e-14}, "its_range_among_the_hybrids_in_decades": 0.3, "in_HSE06": {"coupling_eV_per_u½Å": 0.046, "coupling_taken_at": "O_C–Sc_Si(0)", "Sommerfeld_factor_at_300_K": 9.5, "coefficient_at_300_K_cm³_per_s": 2.1e-06, "cross_section_cm²": {"150 K": 2.1e-13, "450 K": 7.2e-14}, "its_activation_energy_near_300_K_eV": -0.03}}, "hole_capture": {"reaction": "O_C–Sc_Si(0) + h⁺ → O_C–Sc_Si(+1)", "centre": "neutral", "energy_released_eV": {"HSE06": 2.5, "DD-r²SCAN": 2.57, "HISS": 2.78, "r²SCAN": 2.07}, "Marcus's_barrier_eV": {"HSE06": 0.58, "DD-r²SCAN": 0.48, "HISS": 0.5, "r²SCAN": 0.34}, "emitted_light_eV": {"HSE06": 1.4, "DD-r²SCAN": 1.41, "HISS": 1.54, "r²SCAN": 1.02}, "its_width_at_0_K_eV": {"HSE06": 0.43, "DD-r²SCAN": 0.44, "HISS": 0.45, "r²SCAN": 0.42}, "direct_multiphonon_cross_section_at_300_K_cm²": {"HSE06": 3e-22, "DD-r²SCAN": 2.5e-22, "HISS": 4.7e-23, "r²SCAN": 1.2e-19}, "its_range_among_the_hybrids_in_decades": 0.8, "in_HSE06": {"coupling_eV_per_u½Å": 0.034, "coupling_taken_at": "O_C–Sc_Si(0)", "Sommerfeld_factor_at_300_K": 1.0, "coefficient_at_300_K_cm³_per_s": 2.8e-15, "cross_section_cm²": {"150 K": 8.7e-23, "450 K": 1.4e-21}, "its_activation_energy_near_300_K_eV": 0.08}}, "agreement_between_methods": {"the_level_lies": {"in the gap's upper half": "HSE06, DD-r²SCAN, HISS and r²SCAN"}, "the_lower_barrier_on_the_curves_is": {"the electron's": "HSE06, DD-r²SCAN, HISS and r²SCAN"}, "the_electron's_capture_is": {"not inverted": "HSE06, DD-r²SCAN, HISS and r²SCAN"}, "the_hole's_capture_is": {"inverted": "HSE06, DD-r²SCAN, HISS and r²SCAN"}, "range_of_λ_among_the_hybrids_as_percent_of_its_mean": 21}, "atoms_in_HSE06": {"orbital_that_takes_the_carrier": "By Löwdin's projections at x = 0.4 and one k-point, which can make like atoms differ, it has 35% on Si2 (mostly p), 7% on Sc1 (mostly d) and 7% on O1 (mostly s), and 12% on the half of the atoms that is furthest from the defect.", "bonds_and_near_distances_that_change_most_Å_from_+1_to_0": ["Si2–O1 1.919 → 2.536", "Si3–O1 1.929 → 1.727", "Si1–O1 1.915 → 1.731", "C4–Sc1 2.929 → 3.010", "O1–Sc1 2.113 → 2.052", "C2–Sc1 2.088 → 2.146"], "columns": "atom | place at x = 0, in Å from the defect's middle | move to x = 1, in Å | moments at x = 0 and 1, in μB | Bader charges likewise", "nearest_atoms": ["O1 | 0.00 -1.01 -0.31 | -0.42 0.13 -0.23 | 0.00 0.09 | -1.69 -1.69", "Sc1 | 0.00 1.01 0.31 | 0.05 -0.10 0.03 | 0.00 0.10 | 1.83 1.83", "Si1 | -1.63 -1.69 0.44 | -0.05 0.04 -0.07 | 0.00 0.01 | 2.89 2.95", "Si2 | 1.63 -1.69 0.44 | 0.12 0.07 0.10 | 0.00 0.36 | 2.89 2.24", "Si3 | 0.00 -0.76 -2.22 | -0.09 0.01 -0.01 | 0.00 0.01 | 2.89 2.95", "C1 | 1.71 2.08 -0.25 | 0.01 -0.02 -0.01 | 0.00 0.00 | -2.74 -2.76", "C2 | -1.71 2.07 -0.25 | 0.03 -0.03 0.01 | 0.00 0.01 | -2.74 -2.75", "C3 | 0.00 1.08 2.44 | 0.01 -0.01 0.02 | 0.00 0.01 | -2.75 -2.77", "C4 | 0.00 1.05 -2.62 | -0.01 0.01 -0.05 | 0.00 0.00 | -2.83 -2.85", "C5 | 3.04 -0.68 -0.21 | 0.13 0.01 0.01 | 0.00 0.06 | -2.85 -2.87", "C6 | 1.52 -1.57 2.29 | 0.07 -0.02 0.10 | 0.00 0.06 | -2.85 -2.89"]}, "curves_in_HSE06": {"columns": "x | Q in u½Å | the cell's energy in eV above its own minimum, of O_C–Sc_Si(+1) | of O_C–Sc_Si(0). Brackets mark a point that the curve leaves out, as one charge's electrons are changing their state there or before it, and a dash one that wasn't obtained.", "points": ["-0.81 | -2.21 | 2.684 | –", "-0.66 | -1.80 | 1.473 | –", "-0.49 | -1.33 | 0.658 | –", "-0.32 | -0.88 | 0.238 | (0.748)", "0.00 | 0.00 | 0.000 | (0.521)", "0.20 | 0.55 | 0.058 | (0.454)", "0.40 | 1.09 | 0.203 | 0.332", "0.60 | 1.64 | 0.415 | 0.177", "0.80 | 2.18 | 0.683 | 0.049", "1.00 | 2.73 | 1.010 | 0.000", "1.34 | 3.67 | 1.719 | 0.166", "1.65 | 4.50 | 2.520 | 0.604", "1.99 | 5.42 | 3.596 | 1.392", "2.35 | 6.42 | 5.000 | 2.586"]}, "host_crystal": {"primitive_cell_Å": ["3.0779 0.0000 0.0000", "-1.5390 2.6655 0.0000", "0.0000 0.0000 10.0772"], "supercell_matrix": [[0, 4, 0], [2, -1, -1], [-5, -2, 0]], "nearest_image_Å": 12.3, "means_over_directions_in_r²SCAN": {"optical_permittivity": 6.64, "static_permittivity": 10.0, "mean_longitudinal_optical_phonon_meV": 121}, "masses_of_one_band_and_valley_in_HSE06": {"electron": {"density_of_states": 0.35, "harmonic_mean": 0.34}, "hole": {"density_of_states": 1.6, "harmonic_mean": 0.68}}}, "notes_on_the_results": {"notes_with_values_in_HSE06_unless_they_name_another_method": ["In HSE06, DD-r²SCAN and HISS the curves leave out one or more points at or between the minima, from where the energy or slope breaks from their trend, so barriers beyond that are less sure."]}, "run_times": ["HSE06 relaxation and search for lower electronic states in our DFT code, 3 runs (160 atoms): 26 to 32 s each on one H100.", "HSE06 in our DFT code: both charges' relaxations, the points of both curves, and the searches for lower electronic states (160 atoms): 220 s on one H100.", "HSE06 relaxation of the perfect supercell, and band edges in the primitive cell, in our DFT code (160 atoms): 17 s on one H200.", "HSE06 electron–phonon couplings with the band edges in our DFT code (160 atoms): 143 s on one H100.", "DD-r²SCAN in our DFT code: both charges' relaxations, the points of both curves, and the searches for lower electronic states (160 atoms): 374 s on one H100.", "DD-r²SCAN relaxation of the perfect supercell, and band edges in the primitive cell, in our DFT code (160 atoms): 22 s on one H200.", "HISS in our DFT code: both charges' relaxations, the points of both curves, and the searches for lower electronic states (160 atoms): 252 s on one H100.", "HISS relaxation of the perfect supercell, and band edges in the primitive cell, in our DFT code (160 atoms): 24 s on one H200.", "r²SCAN in our DFT code: both charges' relaxations, the points of both curves, and the searches for lower electronic states (160 atoms): 1,294 s on 32 vCPUs (Intel Xeon 6975P-C).", "r²SCAN relaxation of the perfect supercell, and band edges in the primitive cell, in our DFT code (160 atoms): 27 s on 32 vCPUs (AMD EPYC)."]}